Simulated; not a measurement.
{"formula": "BiInS3", "space_group": "P2_1/m", "property": "point defect", "of": {"defect": "In on Bi's site"}, "method": {"name": "r²SCAN+rVV10 supercell at one k-point, searched from several starting structures in PBEsol, corrected for its size, and set against HSE06's band edges", "program": "VASP 6.6.1, with our DFT code for the band edges and the permittivity, and pydefect 0.10.1 for the correction", "known_error": "This sort of defect wasn't checked systematically, but donors' levels deeper than 0.1 eV were 0.4 eV from measured ones on average, and anion vacancies' 0.6 eV; formation energies were 0.5 eV off for Schottky and Frenkel pairs, nearly all in halides, and a like calculation of neutral oxygen vacancies was 0.8 eV off."}, "notes": ["Charges from 0 to −2 were calculated, in a supercell of 50 atoms whose images lie 10.2 Å apart. There, at one mean-value k-point, away from Γ, VASP relaxed eight defect structures with PBEsol, and then, with r²SCAN+rVV10, the best at each charge that the defect held. A relaxation stops, often at its first step in the second functional, once it is predicted to gain under 4 meV more in the first or 8 meV in the second, and that gain is counted. One that runs out of steps may have up to 50 meV left. The size correction (after Kumagai and Oba) uses a static permittivity of 14 to 48 by axis.", "The remaining notes are on the crystal's structure and ground state.", "Without spin–orbit coupling, the gap in r²SCAN+rVV10 of a compound of Pb, Bi or Po can be far wider than the real one, as it is in PbTe and Bi₂Te₃.", "With spin–orbit coupling a gap in r²SCAN+rVV10 is usually too narrow, so it needn't be nearer the real one than the gap without."], "caution": "Some of these results are doubtful; see the notes after them.", "structure": {"cell": {"a": 6.535, "b": 3.887, "c": 9.791, "beta": 92.66}, "sites": [["Bi", "2e", 0.1092, 0.25, 0.3512], ["In", "2e", 0.7436, 0.25, 0.9946], ["S", "2e", 0.0713, 0.25, 0.851], ["S", "2e", 0.4269, 0.25, 0.1474], ["S", "2e", 0.748, 0.25, 0.4799]], "relaxed_in": "r²SCAN+rVV10", "starting_structure": "a calculated one from the Materials Project"}, "values": {"host_band_gap_eV": 1.97, "stable_charges": [0], "further_charges_may_be_stable": true, "transition_levels": [], "formation_energy_with_fermi_level_at_valence_band_top_eV": {"0": 0.16, "-1": 2.22, "-2": 4.29}, "formation_energy_with_fermi_level_in_mid_gap_eV": 0.16}, "ground_state": {"method": "r²SCAN+rVV10", "program": "our DFT code", "energy_above_hull_meV_per_atom": 29, "magnetic_order": "none"}, "notes_on_the_results": {"notes": ["Aligned by the mean electrostatic potential, HSE06's valence-band top lies 0.27 eV below r²SCAN+rVV10's, and its conduction-band bottom 0.12 eV above r²SCAN+rVV10's, whose gap is 1.58 eV with the supercell's settings. These values leave out spin–orbit coupling, which narrows the ground state's gap by 0.50 eV. Unless it is said below, a deep level stays put while those edges move, so its depth changes by that edge's shift.", "The defect is neutral at every Fermi level, with no level in the gap. No negative state was found to be stable in the gap (though the crossing (0/−1) lies only 0.09 eV inside the conduction band).", "At a charge of 0, it has 6 S at 2.59 to 2.75 Å, where Bi had 6 S at 2.69 to 2.98 Å.", "These energies put the crystal 23 meV per atom above its competing phases of other formulas, which is within the functional's error, so it is taken as level with them, which narrows the chemical potentials' range or fixes them.", "No run was made at a positive charge, since the search stops where PBEsol shows no level of the defect's own for more holes, so such a state isn't ruled out. Not every starting structure settled in the search for a distortion that traps a hole at a charge of −2, so a lower state at a charge of −1 may have been missed.", "At a charge of −1 and −2, where it isn't stable, the last carriers may be the band's own, which only so small a cell holds near the defect. Only the nearest neighbours are listed, so longer bonds may be left out.", "The remaining notes are on the crystal's structure and ground state.", "The crystal lies 29 meV per atom above another structure of this formula, one built by analogy with a form of InSbS₃, in space group Pnma."]}, "run_times": {"this_property": ["Our DFT code, r²SCAN single point, 2 runs (10 atoms): 7 s (36 k-points) and 39 s (150 k-points) on 4 vCPUs.", "Our DFT code, r²SCAN single point with band energies (10 atoms, 36 k-points, bands at 102 k-points): 7 s on 16 vCPUs (Intel Xeon).", "Our DFT code, r²SCAN single point with band energies, 4 runs (10 atoms): from 8 s (72 k-points, bands at 4 k-points) to 15 s (36 k-points, bands at 46 k-points) on 4 vCPUs (Intel Xeon), summing to 48 s.", "Our DFT code, HSE06 single point with band energies (10 atoms, 36 k-points, bands at 5 k-points): 73 s on 16 vCPUs (AMD EPYC).", "Our DFT code, r²SCAN DFPT Γ-point phonons, permittivity and Born charges with their ground state (10 atoms, 60 k-points, further k-points of its own for the field's response): 84 s on 4 vCPUs (AMD EPYC 9R45).", "pydefect, finite-size charge corrections, 7 runs: 2 s each on 4 vCPUs, summing to 14 s.", "Its runs, timed or not, include those on the perfect crystal, and any on an element, but not those behind its hull of competing phases."]}}